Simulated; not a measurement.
{"formula": "NbGa2Al", "space_group": "I-4m2", "property": "plasma frequency and Fermi velocity", "method": {"name": "r²SCAN", "program": "The DFT code and BoltzTraP2 26.3.1", "known_error": "In our tests on 28 metals, its plasma frequencies missed the measured ones by 13% in the median and were mostly too high, most of all in the magnets Fe and FeSn, at 1.7 and 2.6 times the measured."}, "notes": ["BoltzTraP2 interpolated the bands from 1881 irreducible k-points. The sums over the Fermi surface are at 300 K, without spin–orbit coupling. The plasma frequency is Drude's, unscreened. All electrons are taken to have one mean free path λ, which isn't calculated. Correlations that make electrons heavier are left out."], "structure": {"cell": {"a": 3.796, "c": 8.698}, "sites": [["Nb", "2a", 0, 0, 0], ["Ga", "2b", 0, 0, 0.5], ["Ga", "2c", 0, 0.5, 0.25], ["Al", "2d", 0, 0.5, 0.75]], "relaxed_in": "r²SCAN", "starting_structure": "a calculated one from the Alexandria database"}, "values": {"plasma_frequency_eV": 1.99, "rms_fermi_velocity_1e5_m_per_s": 4.4, "resistivity_times_mean_free_path_1e-16_ohm_m2": 65.5, "lowest_plasma_frequency_eV": 1.8, "highest_plasma_frequency_eV": 2.08, "resistivity_times_mean_free_path_along_best_axis_1e-16_ohm_m2": 65.2, "resistivity_times_mean_free_path_along_worst_axis_1e-16_ohm_m2": 66.0}, "ground_state": {"method": "r²SCAN", "program": "dft", "energy_above_hull_meV_per_atom": 0, "magnetic_order": "none"}, "notes_on_the_results": {"notes": ["The plasma frequency is 2.08 eV in the ab plane and 1.80 along c, with a root mean square of 1.99. On their own k-mesh, these sums have 0.12 states per eV and atom at the Fermi level.", "The resistivity times λ is 65.2 × 10⁻¹⁶ Ω m² in the ab plane and 66.0 along c, with a harmonic mean of 65.5."]}, "run_times": {"this_property": ["r²SCAN single point with band energies, 6 runs (4 atoms, 864 k-points): from 11 s (bands at 114 k-points) to 21 s (bands at 725 k-points) on 4 vCPUs (AMD EPYC), summing to 88 s.", "r²SCAN single point with band energies (4 atoms, 864 k-points, bands at 1,881 k-points): 15 s on 16 vCPUs (AMD EPYC).", "BoltzTraP2, band interpolation and Boltzmann transport, 4 runs (4 atoms): from 3 s (2 bands, 114 irreducible k-points) to 24 s (3 bands, 1,881 irreducible k-points) on 4 vCPUs (AMD EPYC), summing to 38 s.", "Together these used 12 vCPU-minutes."]}}